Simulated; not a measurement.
{"formula": "CsKMn2Br6", "space_group": "C2/c", "property": "magnetic ground state among collinear orders", "method": {"name": "r²SCAN+U+rVV10 (U = 1.7 eV on Mn)", "program": "dft", "known_error": "On oxides and halides with a U in our tests, it told rightly whether a magnet has a net moment or is an antiferromagnet in 158 of 184, missed measured ordered moments by 0.3 μB on average, and gave an order to 10 of 11 that really have none. Its competing phases and elements may have used any of our builds. Put on one zero, their energies agreed within 0.13 meV per atom in nine of ten, but about one magnetic run in fifty ended in another state."}, "notes": ["The moments are spins alone, and a site's is that within a sphere whose radius is about 0.4 of its atom's shortest bond.", "In our tests on five chlorides and bromides, the gap in r²SCAN with a U was up to 1.5 eV too narrow."], "caution": "Some of these results are doubtful; see the notes after them.", "values": {"magnetic_order": "antiferromagnetic", "kind_of_order_is_decided_in_this_method": true, "net_moment_μB_per_formula_unit": 0.0, "site_moments_μB": {"Mn": [4.4, -4.4]}, "list_of_orders": [{"order": "the ground state's order (spins opposed in all of the Mn–Mn pairs at 4.55 Å, all at 5.59 Å and none at 6.47 Å)", "energy_meV_per_magnetic_atom": -11.8}, {"order": "spins opposed in all of the Mn–Mn pairs at 4.55 Å, all at 5.59 Å and all at 6.47 Å", "energy_meV_per_magnetic_atom": -11.8}, {"order": "spins opposed in all of the Mn–Mn pairs at 4.55 Å, none at 5.59 Å and all at 6.47 Å", "energy_meV_per_magnetic_atom": -11.7}, {"order": "spins opposed in all of the Mn–Mn pairs at 4.55 Å, none at 5.59 Å and none at 6.47 Å", "energy_meV_per_magnetic_atom": -11.7}, {"order": "parallel spins", "energy_meV_per_magnetic_atom": 0}]}, "structure": {"cell": {"a": 14.931, "b": 13.042, "c": 7.756, "beta": 105.31}, "sites": [["Cs", "4e", 0, 0.1856, 0.25], ["K", "4e", 0, 0.6102, 0.25], ["Mn", "8f", 0.2169, 0.0903, 0.7514], ["Br", "8f", 0.1123, 0.4178, 0.1581], ["Br", "8f", 0.1376, 0.0337, -0.005], ["Br", "8f", 0.1649, 0.2663, 0.6612]], "relaxed_in": "r²SCAN+U+rVV10 (U = 1.7 eV on Mn)", "starting_structure": "a calculated one from the Alexandria database"}, "ground_state": {"method": "r²SCAN+U+rVV10", "program": "dft", "energy_above_hull_meV_per_atom": 88}, "notes_on_the_results": {"notes": ["By their coarse meshes of k-points, the list's energies can be several meV off.", "Spins are opposed in all of the Mn–Mn pairs at 4.54 Å and in all at 5.58 Å. The spins form alternating (001) layers, 3.7 Å apart.", "This is the lowest state found from 15 collinear starts. The list's distances and energies, per Mn, are from rougher runs with fewer k-points, on the structure relaxed from parallel spins. With the two compared states relaxed and with the full k-points, this state lies 12.1 meV per Mn below parallel spins. The list leaves out further states, from −6.0 up."]}}